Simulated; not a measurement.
{"formula": "BiInSe3", "space_group": "R3m", "property": "Seebeck coefficient against doping and temperature", "of": {"carriers": "holes"}, "method": {"name": "Boltzmann equation at a constant relaxation time, on HSE06's bands with spin–orbit coupling, as our own script fitted them to its levels and r²SCAN's", "program": "The DFT code and BoltzTraP2 26.3.1", "known_error": "In our tests on 16 doped crystals with gaps under 1 eV in r²SCAN, it missed 66 measured coefficients by 20 μV/K in the median, and nine in ten by under 70. Our checks add no k-points between the lines that a note describes, so a value can occasionally be off by several times what they show, above all where many bands cross near an edge, as in a supercell."}, "notes": ["Each mass is that of one parabolic band with as many holes and the same conductivity or Seebeck coefficient. Those are of the holes alone, and count the undoped crystal's own among them.", "The values without an axis are for grains of all orientations side by side.", "While one sign of carrier conducts, the coefficient depends on how the relaxation time changes with energy, and not on its length. The second set of values has scattering in proportion to the density of states, which in doped crystals missed measurements by more, nearly always falling short, and sometimes had the wrong sign.", "Doping only moves the Fermi level in the static crystal's bands, which is crude at 10²¹ per cm³. Phonon drag and polarons are left out, and whether the crystal can be so doped or so heated isn't calculated.", "The remaining notes are on the crystal's structure and ground state.", "The ground state's two gaps alone don't show whether spin–orbit coupling has inverted the bands.", "Without spin–orbit coupling, the gap in r²SCAN+rVV10 of a compound of Pb, Bi or Po can be far wider than the real one, as it is in PbTe and Bi₂Te₃.", "With spin–orbit coupling a gap in r²SCAN+rVV10 is usually too narrow, unless the bands are inverted, so it needn't be nearer the real one than the gap without."], "caution": "Some of these results are doubtful; see the notes after them.", "structure": {"cell": {"a": 4.046, "c": 28.743}, "sites": [["Bi", "3a", 0, 0, 0], ["In", "3a", 0, 0, 0.2021], ["Se", "3a", 0, 0, 0.3886], ["Se", "3a", 0, 0, 0.5968], ["Se", "3a", 0, 0, 0.8232]], "relaxed_in": "r²SCAN+rVV10", "starting_structure": "a calculated one from the Materials Project"}, "values": {"net_doping_per_cm3": [1e+18, 1e+19, 1e+20, 1e+21], "seebeck_coefficient_microvolt_per_K": {"300 K": [395, 200, 71, 44], "600 K": [490, 299, 145, 82], "900 K": [255, 378, 216, 116]}, "seebeck_coefficient_with_scattering_by_density_of_states_microvolt_per_K": {"300 K": [376, 177, 3, 11], "600 K": [427, 236, 54, 10], "900 K": [6, 272, 102, 16]}, "seebeck_coefficient_by_axis_microvolt_per_K": {"a": {"300 K": [397, 202, 74, 50], "600 K": [496, 306, 156, 88], "900 K": [189, 390, 231, 120]}, "c": {"300 K": [394, 198, 67, 26], "600 K": [482, 288, 128, 64], "900 K": [385, 359, 189, 107]}}, "conductivity_over_relaxation_time_1e18_per_ohm_m_s": {"300 K": [0.075, 0.73, 5.7, 38], "600 K": [0.063, 0.62, 5.2, 36], "900 K": [0.095, 0.52, 4.7, 35]}, "conductivity_over_relaxation_time_by_axis_1e18_per_ohm_m_s": {"a": {"300 K": [0.063, 0.62, 4.9, 42], "600 K": [0.055, 0.54, 4.7, 40], "900 K": [0.094, 0.48, 4.4, 38]}, "c": {"300 K": [0.098, 0.95, 7.1, 29], "600 K": [0.08, 0.78, 6.3, 29], "900 K": [0.095, 0.61, 5.2, 29]}}, "undoped_seebeck_coefficient_microvolt_per_K": {"300 K": null, "600 K": null, "900 K": -60}, "undoped_seebeck_coefficient_with_scattering_by_density_of_states_microvolt_per_K": {"300 K": -578, "600 K": -326, "900 K": -234}, "undoped_seebeck_coefficient_by_axis_microvolt_per_K": {"a": {"300 K": null, "600 K": -182, "900 K": -144}, "c": {"300 K": 200, "600 K": 175, "900 K": 172}}, "undoped_conductivity_over_relaxation_time_1e18_per_ohm_m_s": {"300 K": 5.4e-06, "600 K": 0.0061, "900 K": 0.084}, "undoped_conductivity_over_relaxation_time_by_axis_1e18_per_ohm_m_s": {"a": {"300 K": 5.2e-06, "600 K": 0.0063, "900 K": 0.093}, "c": {"300 K": 5.7e-06, "600 K": 0.0056, "900 K": 0.067}}, "undoped_carriers_of_each_sign_per_cm3": {"300 K": 33000000000000.0, "600 K": 4.1e+16, "900 K": 6.6e+17}, "fermi_level_below_the_valence_band_top_eV": {"300 K": [-0.07, 0.0, 0.14, 0.4], "600 K": [-0.18, -0.06, 0.11, 0.38], "900 K": [-0.31, -0.15, 0.06, 0.35]}, "conductivity_mass_in_electron_masses": {"300 K": [0.38, 0.39, 0.5, 0.75], "600 K": [0.45, 0.46, 0.54, 0.77], "900 K": [0.54, 0.54, 0.6, 0.81]}, "seebeck_mass_in_electron_masses": {"300 K": [0.47, 0.45, 0.52, 1.5], "600 K": [0.5, 0.5, 0.63, 1.4], "900 K": [0.66, 0.67, 0.79, 1.4]}, "highest_power_factor_over_relaxation_time_1e10_W_per_m_K2_s": {"300 K": 7.3, "600 K": 24, "900 K": 47}, "doping_at_that_power_factor_per_cm3": {"300 K": 1e+21, "600 K": 1e+21, "900 K": 1e+21}, "seebeck_coefficient_at_that_power_factor_microvolt_per_K": {"300 K": 45, "600 K": 82, "900 K": 116}, "with_a_coefficient_of_at_least_100_microvolt_per_K": {"highest_power_factor_over_relaxation_time_1e10_W_per_m_K2_s": {"300 K": 3.0, "600 K": 18}, "doping_at_that_power_factor_per_cm3": {"300 K": 2e+19, "600 K": 4e+20}, "seebeck_coefficient_at_that_power_factor_microvolt_per_K": {"300 K": 166, "600 K": 100}}, "gap_of_these_bands_eV": 0.64}, "ground_state": {"method": "r²SCAN+rVV10", "program": "dft", "energy_above_hull_meV_per_atom": 4, "magnetic_order": "none"}, "notes_on_the_results": {"notes": ["The bands are r²SCAN's, corrected by a fit to HSE06's own levels at 41 k-points. Near the edges the fit misses a point that is left out of it by about 1 meV, on average.", "The bands have a gap of 0.64 eV, against a gap of 0.53 eV in r²SCAN with spin–orbit coupling.", "Within 0.3 eV of their top, the valence bands have maxima at a point near k = (0.05, 0.02, 1.5) (one valley, with one spin). Here k is in the reciprocal axes of the conventional cell. Valleys with a barrier of under 15 meV between them count as one. Where the coupling parts the spins, a valley that is named for a point may lie beside it. Where two bands cross, the interpolation can make the crossing look like a valley.", "The sums count the calculated bands' states within 1.2 eV of the band edges, with BoltzTraP2's limit on the Fermi function's argument (fd._FD_XMAX) set to 60. For the second set, our script finds the mean squared velocity at each energy in bins of 0.005 meV, on up to eight randomly shifted k-meshes.", "BoltzTraP2 interpolated the bands from 1,159 k-points that symmetry leaves distinct, and misses further points near the edges by about 2 meV. The crystal's lattice planes lie up to 9.6 Å apart, so each k-point near a band edge was put on a line of 16 across the zone, at right angles to those planes. As a check, the sums were repeated with lines of half as many, and with a Fourier series that is smoother from one line to the next, each time with other random shifts. That changes the given tables of Seebeck coefficients and conductivities by 5% or less, with a coefficient's size taken as at least 86 μV/K and at most 500. Any that it changes by over 5%, or doesn't give, is null, as is an axis's coefficient wherever its conductivity is. So is any mass or power factor that rests on one, or itself changes by over 10%, or whose best doping isn't settled.", "The undoped crystal's own electrons and holes change the coefficient by 10 μV/K or more up to 10¹⁸ per cm³ at 900 K, and the second set's often at heavier doping and lower temperature too. Those values hang on the gap, and on giving electrons and holes the same relaxation time.", "The undoped values hang on the gap, and the coefficient above all on the assumption that electrons and holes have the same relaxation time. At 300 and 600 K they hold only for a perfect crystal, since a real one's defects can outnumber so few carriers.", "The highest power factor is sought among the dopings of 10¹⁷ to 10²¹ per cm³ that give the coefficient the carriers' own sign, and leave the Fermi level within 0.5 eV of the gap. At 600 and 900 K it is still rising at one of those limits. At 300 and 600 K its coefficient is under 100 μV/K in size, so the carriers' own conduction of heat would leave a poor thermoelectric."]}, "run_times": {"this_property": ["r²SCAN single point, 2 runs (5 atoms): 8 s (100 k-points) and 16 s (392 k-points) on 4 vCPUs (AMD EPYC).", "r²SCAN single point with band energies, 2 runs (5 atoms, 100 k-points): 12 s (bands at 59 k-points) and 13 s (bands at 33 k-points) on 4 vCPUs (AMD EPYC).", "r²SCAN+SOC single point with band energies, 9 runs (5 atoms, 100 k-points): from 11 s (bands at 48 k-points) to 74 s (bands at 161 k-points) on 16 vCPUs, summing to 6.0 min.", "r²SCAN+SOC single point with band energies, 3 runs (5 atoms, 100 k-points): from 15 s (bands at 5 k-points) to 19 s (bands at 8 k-points) on 4 vCPUs (AMD EPYC), summing to 51 s.", "Gaussian-process model of a hybrid's correction to the bands, 3 runs: 1 s each on 4 vCPUs (AMD EPYC), summing to 3 s.", "HSE06+SOC single point with band energies, 2 runs (5 atoms, 49 k-points, light settings): 66 s (bands at 15 k-points) and 1.8 min (bands at 18 k-points) on 16 vCPUs (AMD EPYC).", "BoltzTraP2, band interpolation and Boltzmann transport, 3 runs (5 atoms, 10 bands): from 41 s to 70 s (both of those: 1,159 irreducible k-points) on 4 vCPUs (AMD EPYC), summing to 2.7 min.", "BoltzTraP2, band interpolation and search for valleys (5 atoms, 10 bands, 203 irreducible k-points): 18 s on 4 vCPUs (AMD EPYC).", "Together these used 2.7 vCPU-hours."]}}